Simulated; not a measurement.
{"formula": "RaIrF6", "space_group": "R-3", "property": "magnetic ground state among collinear orders", "method": {"name": "r²SCAN", "program": "The DFT code, and the DFT code for spin–orbit coupling, in r²SCAN's locally collinear form", "known_error": "On insulators without a U in our tests, it told rightly whether a magnet has a net moment or is an antiferromagnet in 124 of 135, missed measured ordered moments by 0.4 μB on average, and gave an order to 9 of 22 that really have none."}, "notes": ["The moments are spins alone, and a site's is that within a sphere whose radius is about 0.4 of its atom's shortest bond. That holds only a third to three quarters of a 4d or 5d ion's spin.", "The values with spin–orbit coupling rest on a further run, with no atom moved and the spins started along c. All the others leave it out.", "Nearly all the compounds of Ra from which the hull is built are copies of like elements' compounds, so a missing competing phase is likelier than usual.", "The magnetic orders were compared without spin–orbit coupling, which is strong on Ir, and can change which is lowest."], "caution": "Some of these results are doubtful; see the notes after them.", "structure": {"cell": {"a": 7.518, "c": 7.41}, "sites": [["Ra", "3a", 0, 0, 0], ["Ir", "3b", 0, 0, 0.5], ["F", "18f", 0.0665, 0.2293, 0.6613]], "relaxed_in": "r²SCAN", "starting_structure": "a calculated one, made by putting other elements into a structure from the Materials Project or the Crystallography Open Database, with its cell estimated from like compounds, by learned potentials and a fit to DFT's volumes"}, "values": {"magnetic_order": "ferromagnetic", "kind_of_order_is_decided_in_this_method": false, "net_moment_μB_per_formula_unit": 1.0, "magnetisation_T": 0.096, "site_moments_μB": {"Ir": 0.51, "F": [0.06, 0.0]}, "with_spin_orbit": {"sizes_of_spin_moments_μB": {"Ir": 0.03}, "net_spin_moment_μB_per_formula_unit": 0.05}, "without_it_on_the_same_k_points": {"sizes_of_spin_moments_μB": {"Ir": 0.52}, "net_spin_moment_μB_per_formula_unit": 1.0}, "list_of_orders": [{"order": "parallel spins", "energy_meV_per_magnetic_atom": 0}, {"order": "spins opposed in none of the Ir–Ir pairs at 4.89 Å, none at 5.02 Å and all at 5.07 Å", "energy_meV_per_magnetic_atom": 0.1}, {"order": "spins opposed in none of the Ir–Ir pairs at 4.89 Å, all at 5.02 Å and none at 5.07 Å", "energy_meV_per_magnetic_atom": 0.2}, {"order": "spins opposed in all of the Ir–Ir pairs at 4.89 Å, none at 5.02 Å and none at 5.07 Å", "energy_meV_per_magnetic_atom": 0.3}]}, "ground_state": {"method": "r²SCAN", "program": "The DFT code, and the DFT code for spin–orbit coupling, in r²SCAN's locally collinear form", "energy_above_hull_meV_per_atom": 0}, "notes_on_the_results": {"notes": ["By their coarse meshes of k-points, the list's energies can be several meV off.", "The runs in the list of orders may have filled the orbitals otherwise than the ground state, in which case their energies don't measure only the coupling of its spins.", "The lowest orders that were compared lie within 1 meV per magnetic atom of each other, so in this method the crystal would order only below about 10 K, if at all, unless other pairs of spins couple more strongly.", "The magnetic order is undecided, since the lowest states are too close to rank with confidence. One of them has opposed spins and no net moment, and the values are for another.", "This is the lowest state found from 14 collinear starts. The list's distances and energies, per Ir, are from rougher runs with fewer k-points, on one structure close to the final one. With the two compared states relaxed and with the full k-points, the best other state lies 0.1 meV per Ir higher. In the rougher runs, an opposed order at +0.3 meV per Ir has a gap in r²SCAN that is 0.07 eV wider than parallel spins'. The list leaves out further states, from +0.5 up.", "Parallel spins gain 149 meV per Ir on leaving the crystal's symmetry, under which the electrons share a degenerate level's orbitals equally. That comes from filling some of those orbitals rather than others, together with the distortion, and mostly from the filling if the atoms hardly move.", "A distortion to a lower symmetry strains the crystal by up to 2.2% and shifts atoms by up to 0.02 Å, which is averaged out in the structure that is given. Before that averaging, Ir has 6 F (4 at 1.93 and 2 at 1.98 Å).", "Without a U, the gap in r²SCAN of a compound with moments on an open d shell can be several times too narrow.", "The two runs' gaps are 0.82 eV with the coupling and 0.61 eV without it, and the gap that is given adds that change to the ground state's own. The spins' common axis was held where it started, and another may be lower in energy.", "With spin–orbit coupling, Ir's spin density can point many ways within each atom, and r²SCAN has no unique form for that. The run with it takes the locally collinear form, which follows the spin's direction at each point. The gap and Ir's spin can depend strongly on that choice, and on the code. The projected form, which is the DFT code's default and takes only the spin along one axis, tends to give narrower gaps, and the multicollinear form wider ones. None is known to be the most accurate.", "The integral of the spin density's size, whatever its direction, is 1.07 μB per formula unit with the coupling and 1.08 without it."]}}